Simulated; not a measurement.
{"formula": "Y8Si3AsTe4", "space_group": "R-3m", "property": "surface energy and work function", "of": {"face": "(0 1 -1 2)", "terminations": ["2 Y, with Si2Te2 at 0.11 Å beneath it as cut", "2 Y, with SiAsTe2 at 0.14 Å beneath it as cut"]}, "method": {"name": "r²SCAN+rVV10 on a slab", "program": "dft", "known_error": "In our r²SCAN tests, work functions were 0.2 eV too low on average and up to 0.7 (37 faces of 16 crystals), and five elements' mean surface energies within 21% of measurement; compounds' are untested."}, "notes": ["The surface stress is rough: in our test on one face of a metal, it went from 0.8 to 1.9 N/m with the mesh and the thickness.", "The cut breaks 5.5 Y–Te (3.12 to 3.15 Å), 4.2 Y–Si (2.87 to 2.88 Å) and 1.4 Y–As (2.90 Å) bonds per nm², for the two new faces together.", "The slab's two sides differ, so its energy and stress are their means, and any pair of numbers is in the order of the terminations.", "The slab is bare and stoichiometric. A learned potential (PET-OMat) chose its cut and starting positions, from which r²SCAN+rVV10 relaxed it, with its middle held. A reconstruction may have been missed, and no other thickness was tried.", "The values leave out spin–orbit coupling."], "values": {"mean_surface_energy_J_per_m2": 0.82, "work_function_eV": [3.71, 3.5], "mean_tensile_surface_stress_averaged_over_directions_N_per_m": 1.2, "outer_atoms_move_out_from_slab_middle_A": [{"Y": -0.14}, {"Y": -0.18}]}, "structure": {"cell": {"a": 8.427, "c": 21.16}, "sites": [["Y", "6c", 0, 0, 0.2399], ["Y", "18h", 0.1648, 0.8352, 0.0939], ["Si", "9d", 0.5, 0, 0.5], ["As", "3b", 0, 0, 0.5], ["Te", "3a", 0, 0, 0], ["Te", "9e", 0.5, 0, 0]], "relaxed_in": "r²SCAN+rVV10", "starting_structure": "a calculated one from the Alexandria database", "slab": {"atoms": 32, "thickness_A": 12.0, "surface_cell": {"a": 8.43, "b": 8.57, "gamma": 90.0}}}, "ground_state": {"method": "r²SCAN+rVV10", "program": "dft", "energy_above_hull_meV_per_atom": 0, "magnetic_order": "none"}, "run_times": {"this_property": ["The learned potential PET-OMat, first guess at the structure, which DFT may not use (16 atoms): 8 s on 4 vCPUs (AMD EPYC).", "The learned potential PET-OMat, screening and relaxations of candidate slabs, 3 runs (at most 112 atoms): from 28 s (1 face) to 2.3 min (13 faces) on 16 vCPUs, summing to 4.2 min.", "r²SCAN+rVV10 relaxation in a fixed cell, 3 runs (32 atoms, 25 k-points, cell with vacuum): from 39 s (4 steps) to 79 s (5 steps) on 16 vCPUs, summing to 2.6 min.", "r²SCAN+rVV10 single point, 6 runs: from 30 s (16 atoms, 490 k-points) to 66 s (16 atoms, 539 k-points) on 16 vCPUs, summing to 4.6 min.", "Together these used 3.1 vCPU-hours.", "These runs were for 3 cuts of its faces together."]}}